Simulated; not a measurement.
{"formula": "Cs3Al2Sb3", "space_group": "P2_1/m", "property": "point defect", "of": {"defect": "Te on Sb's site", "site": ["Sb", "2e", 0.6812, 0.25, 0.2682]}, "method": {"name": "HSE06 supercell at one k-point, with the atoms held where r²SCAN+rVV10 left them after a search in PBEsol, and corrected for its size", "program": "VASP 6.6.1, with our DFT code for the band gap and the permittivities, and pydefect 0.10.1 for the correction"}, "notes": ["Only the nearest neighbours are listed, so longer bonds may be left out.", "The remaining notes are on the crystal's structure and ground state.", "Without spin–orbit coupling, a narrow gap in r²SCAN+rVV10 of a compound of Sb, Te, Hg or Tl can be too wide as well as too narrow."], "caution": "Some of these results are doubtful; see the notes after them.", "structure": {"cell": {"a": 8.562, "b": 6.374, "c": 11.609, "beta": 109.52}, "sites": [["Cs", "2e", 0.0352, 0.25, 0.1455], ["Cs", "2e", 0.3499, 0.25, 0.9416], ["Cs", "2e", 0.9632, 0.25, 0.5973], ["Al", "4f", 0.4886, 0.4992, 0.3476], ["Sb", "2e", 0.3171, 0.25, 0.4629], ["Sb", "2e", 0.6812, 0.25, 0.2682], ["Sb", "2e", 0.718, 0.25, 0.8219]], "relaxed_in": "r²SCAN+rVV10", "starting_structure": "a guess, made by putting other elements into another crystal's structure, and relaxing or resizing it with learned potentials"}, "values": {"host_band_gap_eV": 1.26, "stable_charges": [1, 0], "further_charges_may_be_stable": true, "transition_levels": [{"charges": "+1/0", "above_valence_band_eV": null, "below_conduction_band_eV": null}]}, "ground_state": {"method": "r²SCAN+rVV10", "program": "our DFT code", "energy_above_hull_meV_per_atom": 0, "magnetic_order": "none"}, "notes_on_the_results": {"notes": ["Charges from +1 to −1 were calculated, in a supercell of 48 atoms whose images lie 10.7 Å apart. There, at one mean-value k-point, away from Γ, VASP relaxed eleven defect structures with PBEsol, and then, with r²SCAN+rVV10, the best at each charge that the defect held. A relaxation stops, often at its first step in the second functional, once it is predicted to gain under 4 meV more in the first or 8 meV in the second, and that gain is counted. One that runs out of steps may have up to 50 meV left. The size correction (after Kumagai and Oba) uses a static permittivity of 9.7 to 15.3 by axis. Of three sites it is on the one that is lowest at a charge of +1, by 0.06 and 0.45 eV in PBEsol. Its other charges were started only there, and on another site its levels may differ.", "VASP then ran HSE06 on three of the defect's structures and on the perfect cell, with the atoms held. Those are the states that were stable in r²SCAN or might become so, and the hybrid hasn't tested any other charge. The valence-band top is the perfect cell's highest level, moved by r²SCAN's step from its k-point to the true top, and the gap of 1.3 eV is HSE06's by our DFT code. These values leave out spin–orbit coupling, which narrows the ground state's gap by 0.02 eV.", "A carrier is widely spread in the hybrid. In so small a cell its exchange with itself and the size correction then make its level too deep, so that isn't settled.", "As the Fermi level rises through the gap, the defect's charge goes from +1 to 0. (+1/0) isn't settled, and came out 1.20 eV above the valence-band top and 0.06 eV below the conduction-band bottom. No negative state was found to be stable in the gap (though the crossing (0/−1) lies only 0.14 eV inside the conduction band).", "Counting from the valence-band top, the study from r²SCAN+rVV10's energies, in the same gap, has (+1/0) shallow, about 0.049 eV from the conduction-band bottom by a hydrogen-like model.", "At a charge of +1, it has 2 Al at 2.73 Å and 1 Cs at 3.80 Å, where Sb had 2 Al at 2.67 Å and 1 Cs at 3.78 Å. At a charge of 0, with one unpaired electron and 41% of the atoms' spin on four Al, it has 2 Al at 2.77 Å and 3 Cs at 3.78 to 3.88 Å, where Sb had 2 Al at 2.67 Å and 3 Cs at 3.75 to 3.90 Å.", "At a charge of 0 a carrier has a wide orbital, which in so small a cell gains up to 0.07 eV too much by exchange with itself, so it may be bound that much less.", "At a charge of −1 the extra electrons spread widely from each of the search's usual starting structures that settled in PBEsol, whose conduction band lies too low. So three distorted starting structures were relaxed again at a k-point where that band lies 0.07 eV higher. None gave a settled structure with those electrons localised in the gap. A DX centre isn't ruled out."], "on_the_method": {"known_error": "Twenty donors' levels were 0.13 eV from measured ones on average, but the eight deeper than 0.1 eV were 0.3 off and the worst 1.2."}}, "run_times": {"this_property": ["Our DFT code, r²SCAN single point (16 atoms, 18 k-points): 5 s on 4 vCPUs (AMD EPYC).", "Our DFT code, r²SCAN single point (16 atoms, 72 k-points): 6 s on 16 vCPUs (AMD EPYC).", "Our DFT code, r²SCAN single point with band energies, 2 runs (16 atoms, 18 k-points): 6 s (bands at 27 k-points) and 8 s (bands at 56 k-points) on 16 vCPUs (AMD EPYC).", "Our DFT code, r²SCAN single point with band energies (16 atoms, 36 k-points, bands at 4 k-points): 10 s on 4 vCPUs (AMD EPYC).", "Our DFT code, HSE06 single point with band energies (16 atoms, 24 k-points, bands at 4 k-points): 1.8 min on 32 vCPUs (AMD EPYC).", "Our DFT code, r²SCAN DFPT Γ-point phonons, permittivity and Born charges with their ground state (16 atoms, 36 k-points, further k-points of its own for the field's response): 71 s on 16 vCPUs (AMD EPYC).", "pydefect, finite-size charge corrections, 13 runs: 2 s each on 4 vCPUs (AMD EPYC), summing to 26 s.", "Its runs, timed or not, include those on the perfect crystal, and the semilocal search for the defect's structures."]}}